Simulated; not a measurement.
{"subject": "A step of wet etching: the Ga–N bond of Ga(OH)₂(H₂O)–NHGa(OH)₂(H₂O), attacked in water by NH₂OH, by its O, with 3 further water molecules", "context": "The cluster is a free molecule that stands for one site of GaN, with no lattice to hold it. A metal starts with at most four neighbours here, fewer than it has in many solids, and so may react far more easily than its film. Its levels include its uptake of water, which is taken to be fast, so they aren't like for like with a nonmetal's. It can take up only the case's own few waters, which it shares with any second metal, so it may still have too few. The etchant is met in hydroxylamine strippers. Clusters and etchants are crossed systematically, so this needn't be a workable etch, and one step's rate isn't a film's etch rate.", "cluster_smiles": "[OH][Ga]([OH])(<-[OH2])[NH:2][Ga:1]([OH])([OH])<-[OH2]", "etchant_smiles": "[OH:3]N", "numbered_atoms": "1 is the centre, 2 leaves it, and 3 or an atom like it attacks. Protons on N, O, S and halogens are free to move, so the names are of the starting forms.", "total_charge": 0, "method": {"search": "A learned potential (OrbMol-v2), with a correction for the solvent that we fitted to DFT, searched at random for the complexes, intermediates and saddles, with protons passing directly or by way of the other molecules. It kept only paths on which the named etchant breaks the named bond, though a water may bind the centre too, and which leave the cluster's other bonds whole. So an attack by another of the molecules, on another bond or on a capping group may be faster. It also left out structures with a further bridge to a metal, which can be much lower. Most of that search ran on a quicker network that we taught to copy the potential, which then refined the lowest. A second search tried more of the waters on each metal, and other ways of sharing them and their protons, at the minima and saddles of the likelier paths, and a third did so again at those that then seemed to decide the barrier. DFT converged those that seemed clearly lower, and ωB97M-V chose among them. B3LYP-D4 binds each of a metal's ligands about 10 kJ/mol more weakly than ωB97M-V. That, and its liking for H₃O⁺, were then allowed for in choosing those forms, the paths and the side wells. All structures are closed shells, so no path by way of radicals, or of the solid's own electrons and holes, was searched.", "structures_and_vibrations": "B3LYP-D4 in PySCF, in a C-PCM continuum of water with SMD's radii (but at least 2 Å for metals), then converged the lowest candidates, followed each saddle downhill to both its ends by relaxations in short steps, and gave the vibrations, by differences of its forces. Its basis is def2-SVP on H to F, and def2-TZVP on heavier atoms without the main groups' f functions, with diffuse functions on N, chalcogens and halogens. Every structure, vibration and energy here is from DFT or beyond. ", "energies": "Final energies are single points by PySCF, in the def2-TZVPD basis with density fitting, in SMD's continuum of water at 25 °C, with SMD18's radii for Br and I and at least 2 Å for each metal. Elements past Kr have def2's scalar-relativistic core potentials, and there is no other relativity, no spin–orbit coupling and no counterpoise correction. The second continuum is C-PCM, with 1.2 times the van der Waals radii (1.32 Å for H, and at least 2.4 Å for metals) and no surface tensions. The values in a vacuum are on the same structures. There most ions with two or more negative charges don't bind their last electrons, which only the basis holds in. CCSD(T) is a composite estimate of its basis limit in a vacuum, with ωB97M-V's solvation energy added: Hartree–Fock in quadruple zeta, MP2's correlation extrapolated from triple and quadruple zeta (both by PySCF), and Psi4's DLPNO-CCSD(T) less its local MP2 in triple zeta, with its normal cut-offs, but for a tight one on pairs and looser ones on triples. The bases are jun-cc-pV(n+d)Z for H, B to F and Al to Cl, cc-pwCVnZ for the d block, and aug-cc-pwCVnZ less its highest diffuse shell for the heavier p block, with core potentials from Cu on. The d block's outer cores and the heavier p block's d shells are correlated, and other cores are frozen. On 14 small reactions of ours, the local approximation was 0.014 eV (0.6% of their mean size) from canonical CCSD(T) on average, and at most 0.04 eV (3%), and bound every complex a little too weakly.", "charges_and_bond_orders": "Charges, Wiberg's bond orders (both in intrinsic atomic orbitals) and frontier levels are ωB97M-V's in SMD. Atoms are numbered by their lines in that point's own structure, and angles are in degrees.", "free_energies": "A free energy adds to each method's energy the zero-point and thermal terms of a rigid rotor and harmonic oscillator, with Grimme's free-rotor entropy for soft modes, at 1 mol/L. Each state is the lowest arrangement that was found for it, with no symmetry number or entropy of conformers, so values are for one bond. Changes of conformer and of hydrogen bonds, the moves of protons away from an intermediate's centre or within the reactants' and products' complexes, and a metal's uptake of water are all taken to be fast.", "barriers_and_rates": "The barrier is the largest rise in free energy along the path, from the separate reactants, their complex, or any intermediate that is reached before that rise's top. B3LYP-D4, with estimated thermal terms, judges which minima off the path are so reached. But where such a minimum seemed deep enough to raise the barrier, and its way in lay within about 30 kJ/mol of that top, ωB97M-V at 25 °C settles it for all methods. Every method's barrier is along the path that is lowest by ωB97M-V, which needn't be its own lowest. Rates are Eyring's, with no tunnelling or recrossing. The continuum is that of pure water at 25 °C at every temperature, which is a rough stand-in for a hot or concentrated bath, and its own entropy is counted in the energy. Bringing molecules together costs a gas's entropy here, so a barrier from the separate reactants probably grows too fast with temperature, by roughly 15 kJ/mol in 100 K, and these rates give no reliable activation energy."}, "known_errors": "These calculations missed their check against measurements, in every method. On 31 measured rates of molecules in water, ωB97M-V's barriers are 13 kJ/mol (17%) off on average, which is over a hundredfold in rate. It orders 49 of 53 clearly different pairs of molecules' rates rightly, but its differences are about as far off as the measured ones are large. Against 19 etch rates of Si, Ge and their compounds, each taken as one site's barrier, it's 27 kJ/mol (30%) off, and orders only 16 of 21 clear pairs rightly, so it doesn't predict selectivities. Its 22 activation energies are 30 kJ/mol (51%) too low on average. No molecule tested an oxidation, fluoride's attack on Si, or any bond of Si or Ge but Si–O, and nothing tested HfO₂, ZrO₂, a low-k film or any III–V compound but AlN. For metals, ωB97M-V's barriers are 15 kJ/mol (29%) too low on average for eight exchanges on dissolved Al and Ga. Against nine etch rates of metals' oxides they are 44 (54%) too low, and order only 8 of 14 clear pairs rightly. In our own tests, three new searches in place of the one, with an earlier and less thorough way of following them up, moved 102 barriers by 4 kJ/mol (6%) on average, 13 of them by over 10, and by at most 26. Converging and vibrating the structures again in a triple-zeta basis on every atom moved 21 smaller cases' barriers by 1.2 kJ/mol (1.4%) on average, and by at most 4. The forces leave out the grid's response. Adding it, on a finer grid, moved 34 structures' free energies by 0.3 kJ/mol on average (0.4% of a typical barrier), and by at most 3.", "separate_reactants": {"about": "The zero of every level is the cluster alone at 1 mol/L, and the etchant together with its waters at 1 mol/L, each in the continuum. The cluster's form has NH₂(Ga)(Ga) and OH(Ga) in place of the named form's NH(Ga)(Ga) and OH₂(Ga), since none was found that is clearly lower by ωB97M-V. Its metal has taken up no more water there, so the other levels include any that it then binds.", "cluster": {"centre": "Ga6", "centre's_charge": 1.39, "centre's_neighbours": [{"atoms": "Ga6–N5", "group": "NH₂(Ga), which leaves", "length_ang": 1.963, "bond_order": 0.54, "charge": -0.96, "hydrogen_bonds_accepted": 0}, {"atoms": "Ga6–O7", "group": "OH₂", "length_ang": 1.975, "bond_order": 0.42, "charge": -0.71, "hydrogen_bonds_accepted": 0, "angle_from_the_leaving_atom": 96}, {"atoms": "Ga6–O8", "group": "OH", "length_ang": 1.833, "bond_order": 0.71, "charge": -0.95, "hydrogen_bonds_accepted": 0, "angle_from_the_leaving_atom": 109}, {"atoms": "Ga6–O9", "group": "OH", "length_ang": 1.825, "bond_order": 0.74, "charge": -0.92, "hydrogen_bonds_accepted": 0, "angle_from_the_leaving_atom": 119}], "highest_filled_eV": -10.765, "lowest_empty_eV": 0.337}, "etchant_with_its_waters": {"molecules": "H₃NO + 3 H₂O", "highest_filled_eV": -10.059}}, "mechanism": "binding first: the metal takes a new group, beside its waters or in place of one, and the bond breaks afterwards", "lowest_path_found": [{"point": "the reactants' complex", "molecules": "Ga₂H₈NO₆⁻ + H₄NO⁺ + 3 H₂O", "free_energy_at_25_C_kJ_per_mol": {"ωB97M-V": -13.4, "PBE0-D3(BJ)": -23.6, "r²SCAN-D4": -24.7, "LC-ωPBE-D3(BJ)": -17.6, "ωB97M-V in C-PCM": -17.5}, "energy_without_thermal_terms_by_ωB97M-V_kJ_per_mol": -89.2, "centre": "Ga6", "centre's_charge": 1.35, "centre's_neighbours": [{"atoms": "Ga6–N5", "group": "NH₂(Ga), which leaves", "length_ang": 1.967, "bond_order": 0.53, "charge": -0.95, "hydrogen_bonds_accepted": 0}, {"atoms": "Ga6–O7", "group": "OH", "length_ang": 1.862, "bond_order": 0.64, "charge": -0.88, "hydrogen_bonds_accepted": 1, "angle_from_the_leaving_atom": 104}, {"atoms": "Ga6–O8", "group": "OH", "length_ang": 1.855, "bond_order": 0.67, "charge": -0.9, "hydrogen_bonds_accepted": 1, "angle_from_the_leaving_atom": 112}, {"atoms": "Ga6–O9", "group": "OH", "length_ang": 1.866, "bond_order": 0.61, "charge": -0.87, "hydrogen_bonds_accepted": 2, "angle_from_the_leaving_atom": 105}]}, {"point": "saddle 1", "what": "Between the two ends of its descents, Ga6–O10 forms.", "unstable_mode_per_cm": "83i", "that_mode_mostly_changes": ["Ga6–O10"], "free_energy_at_25_C_kJ_per_mol": {"ωB97M-V": 18.1, "PBE0-D3(BJ)": 20.6, "r²SCAN-D4": 6.8, "LC-ωPBE-D3(BJ)": 23.4, "ωB97M-V in C-PCM": 17.1}, "energy_without_thermal_terms_by_ωB97M-V_kJ_per_mol": -62.7, "centre": "Ga6", "centre's_charge": 1.3, "centre's_neighbours": [{"atoms": "Ga6–N5", "group": "NH₂(Ga), which leaves", "length_ang": 1.966, "bond_order": 0.53, "charge": -0.94, "hydrogen_bonds_accepted": 0}, {"atoms": "Ga6–O7", "group": "OH", "length_ang": 1.89, "bond_order": 0.57, "charge": -0.88, "hydrogen_bonds_accepted": 2, "angle_from_the_leaving_atom": 108}, {"atoms": "Ga6–O8", "group": "OH", "length_ang": 1.887, "bond_order": 0.61, "charge": -0.9, "hydrogen_bonds_accepted": 1, "angle_from_the_leaving_atom": 100}, {"atoms": "Ga6–O9", "group": "OH", "length_ang": 1.849, "bond_order": 0.7, "charge": -0.94, "hydrogen_bonds_accepted": 0, "angle_from_the_leaving_atom": 118}, {"atoms": "Ga6–O10", "group": "O(N)", "length_ang": 2.778, "bond_order": 0.12, "charge": -0.68, "hydrogen_bonds_accepted": 1, "angle_from_the_leaving_atom": 77}]}, {"point": "intermediate 1", "what": "an intermediate with the bond whole, and a new group other than water on the metal", "molecules": "Ga₂H₁₂N₂O₇ + 3 H₂O", "free_energy_at_25_C_kJ_per_mol": {"ωB97M-V": -12.3, "PBE0-D3(BJ)": -9.6, "r²SCAN-D4": -20.8, "LC-ωPBE-D3(BJ)": -7.4, "ωB97M-V in C-PCM": -20.3}, "energy_without_thermal_terms_by_ωB97M-V_kJ_per_mol": -90.2, "centre": "Ga6", "centre's_charge": 1.28, "centre's_neighbours": [{"atoms": "Ga6–N5", "group": "NH₂(Ga), which leaves", "length_ang": 1.984, "bond_order": 0.51, "charge": -0.95, "hydrogen_bonds_accepted": 0}, {"atoms": "Ga6–O7", "group": "OH", "length_ang": 1.867, "bond_order": 0.65, "charge": -0.89, "hydrogen_bonds_accepted": 1, "angle_from_the_leaving_atom": 122}, {"atoms": "Ga6–O8", "group": "OH", "length_ang": 1.881, "bond_order": 0.61, "charge": -0.91, "hydrogen_bonds_accepted": 1, "angle_from_the_leaving_atom": 114}, {"atoms": "Ga6–O9", "group": "OH₂", "length_ang": 2.128, "bond_order": 0.33, "charge": -0.72, "hydrogen_bonds_accepted": 0, "angle_from_the_leaving_atom": 86}, {"atoms": "Ga6–O10", "group": "O(N)", "length_ang": 2.017, "bond_order": 0.44, "charge": -0.65, "hydrogen_bonds_accepted": 0, "angle_from_the_leaving_atom": 93}]}, {"point": "saddle 2", "what": "Between the two ends of its descents, Ga6–N5 breaks.", "unstable_mode_per_cm": "121i", "that_mode_mostly_changes": ["N5–Ga6"], "free_energy_at_25_C_kJ_per_mol": {"ωB97M-V": 44.4, "PBE0-D3(BJ)": 43.1, "r²SCAN-D4": 33.0, "LC-ωPBE-D3(BJ)": 49.5, "ωB97M-V in C-PCM": 40.7}, "energy_without_thermal_terms_by_ωB97M-V_kJ_per_mol": -28.2, "centre": "Ga6", "centre's_charge": 1.29, "centre's_neighbours": [{"atoms": "Ga6–N5", "group": "NH₂(Ga), which leaves", "length_ang": 2.668, "bond_order": 0.18, "charge": -0.98, "hydrogen_bonds_accepted": 1}, {"atoms": "Ga6–O7", "group": "OH", "length_ang": 1.884, "bond_order": 0.57, "charge": -0.86, "hydrogen_bonds_accepted": 1, "angle_from_the_leaving_atom": 76}, {"atoms": "Ga6–O8", "group": "OH", "length_ang": 1.894, "bond_order": 0.58, "charge": -0.91, "hydrogen_bonds_accepted": 1, "angle_from_the_leaving_atom": 169}, {"atoms": "Ga6–O9", "group": "OH", "length_ang": 1.849, "bond_order": 0.69, "charge": -0.94, "hydrogen_bonds_accepted": 0, "angle_from_the_leaving_atom": 85}, {"atoms": "Ga6–O10", "group": "O(N)", "length_ang": 1.92, "bond_order": 0.53, "charge": -0.63, "hydrogen_bonds_accepted": 0, "angle_from_the_leaving_atom": 84}]}, {"point": "the products' complex", "molecules": "GaH₆NO₄ + GaH₆NO₃ + 3 H₂O", "free_energy_at_25_C_kJ_per_mol": {"ωB97M-V": -26.8, "PBE0-D3(BJ)": -33.0, "r²SCAN-D4": -37.1, "LC-ωPBE-D3(BJ)": -28.0, "ωB97M-V in C-PCM": -27.1}, "energy_without_thermal_terms_by_ωB97M-V_kJ_per_mol": -97.3, "centre": "Ga6", "centre's_charge": 1.36, "centre's_neighbours": [{"atoms": "Ga6–N5", "group": "NH₃(Ga), which leaves", "length_ang": 3.9, "bond_order": 0, "charge": -0.79, "hydrogen_bonds_accepted": 0}, {"atoms": "Ga6–O7", "group": "OH", "length_ang": 1.857, "bond_order": 0.66, "charge": -0.88, "hydrogen_bonds_accepted": 1}, {"atoms": "Ga6–O8", "group": "OH", "length_ang": 1.857, "bond_order": 0.63, "charge": -0.86, "hydrogen_bonds_accepted": 2}, {"atoms": "Ga6–O9", "group": "OH", "length_ang": 1.843, "bond_order": 0.67, "charge": -0.89, "hydrogen_bonds_accepted": 1}, {"atoms": "Ga6–O10", "group": "O(N)", "length_ang": 1.918, "bond_order": 0.52, "charge": -0.61, "hydrogen_bonds_accepted": 1}]}], "barrier": {"at_25_C_kJ_per_mol": {"ωB97M-V": 57.7, "PBE0-D3(BJ)": 66.7, "r²SCAN-D4": 57.7, "LC-ωPBE-D3(BJ)": 67.1, "ωB97M-V in C-PCM": 61.0}, "range_over_the_methods_kJ_per_mol": 9.4, "that_range_as_percent_of_ωB97M-V's_barrier": 16, "by_ωB97M-V_it_runs": "from the reactants' complex to saddle 2", "its_parts_by_ωB97M-V_kJ_per_mol": {"energy_in_a_vacuum": 28.7, "the_continuum": 32.3, "zero_point_energy": -4.3, "thermal_enthalpy": -0.4, "minus_T_times_entropy": 1.4}, "the_same_rise_by_the_structures'_B3LYP-D4_kJ_per_mol": 73.4}, "rates": [{"celsius": 25, "barrier_by_ωB97M-V_kJ_per_mol": 57.7, "log10_of_the_rate_per_second_with_1_mol_per_L_of_etchant": {"ωB97M-V": 2.7, "PBE0-D3(BJ)": 1.1, "r²SCAN-D4": 2.7, "LC-ωPBE-D3(BJ)": 1.0, "ωB97M-V in C-PCM": 2.1}}, {"celsius": 80, "barrier_by_ωB97M-V_kJ_per_mol": 57.9, "log10_of_the_rate_per_second_with_1_mol_per_L_of_etchant": {"ωB97M-V": 4.3, "PBE0-D3(BJ)": 3.0, "r²SCAN-D4": 4.3, "LC-ωPBE-D3(BJ)": 2.9, "ωB97M-V in C-PCM": 3.8}}], "net_reaction": {"about": "That bond's reaction with the neutral reagent, between separate molecules in the continuum with no explicit water, each at 1 mol/L but for water, which is pure. The form of [OH][Ga]([OH])(<-[OH2])[NH][Ga]([OH])([OH])<-[OH2] that is used has NH₂(Ga)(Ga) and OH(Ga) in place of the named form's NH(Ga)(Ga) and OH₂(Ga), since none was found that is clearly lower by ωB97M-V. The form of N[O][Ga]([OH])([OH])<-[OH2] that is used has NH₃(O) and OH(Ga) in place of the named form's NH₂(O) and OH₂(Ga), since none was found that is clearly lower by ωB97M-V. The form of [NH2][Ga]([OH])([OH])<-[OH2] that is used has NH₃(Ga) and OH(Ga) in place of the named form's NH₂(Ga) and OH₂(Ga), since none was found that is clearly lower by ωB97M-V. Against eight measured equilibria, ωB97M-V's net reactions are 28 kJ/mol (109%) too favourable for the four in which HF replaces a borate's OH, and 6 (47%) off on average for the rest.", "smiles": "NO + [OH][Ga]([OH])(<-[OH2])[NH][Ga]([OH])([OH])<-[OH2] >> N[O][Ga]([OH])([OH])<-[OH2] + [NH2][Ga]([OH])([OH])<-[OH2]", "free_energy_at_25_C_kJ_per_mol": {"ωB97M-V": -34.0, "PBE0-D3(BJ)": -32.9, "r²SCAN-D4": -35.5, "LC-ωPBE-D3(BJ)": -36.6, "CCSD(T)": -36.1, "ωB97M-V in C-PCM": -30.5}, "energy_without_thermal_terms_by_ωB97M-V_kJ_per_mol": -23.7}, "starts_in_the_search": 10694, "series": ["M(OH)₂(H₂O)–NHM(OH)₂(H₂O), in which what changes is the element M", "Ga(OH)₂(H₂O)–NHGa(OH)₂(H₂O) with each etchant"], "structures_ang": {"the separate cluster": ["O -0.517 -1.581 -1.218", "Ga 0.485 -1.435 0.378", "O -0.716 -1.233 1.777", "O 1.844 -2.663 0.526", "N 1.234 0.393 0.251", "Ga -0.198 1.701 -0.057", "O -0.881 0.864 -1.710", "O -1.450 1.530 1.270", "O 0.253 3.384 -0.599", "H -0.039 -2.058 -1.913", "H -1.351 -1.961 1.838", "H 1.505 -3.556 0.693", "H -1.798 1.090 -1.943", "H 1.934 0.441 -0.496", "H -0.809 -0.175 -1.631", "H -1.407 0.604 1.590", "H 0.181 4.025 0.124", "H 1.729 0.631 1.117"], "the reactants' complex": ["O 2.021 0.836 -2.140", "Ga 1.610 0.005 -0.531", "O 3.050 -0.147 0.628", "O 0.930 -1.725 -0.710", "N 0.139 1.091 0.212", "Ga -1.677 0.373 -0.024", "O -2.011 -0.550 1.559", "O -2.916 1.700 -0.404", "O -1.550 -0.744 -1.514", "O 0.498 -3.007 1.448", "N 0.030 -2.103 2.412", "O -1.597 3.123 -2.404", "O 2.133 -0.435 3.109", "O -0.383 0.822 -3.456", "H 2.732 0.380 -2.614", "H 3.685 0.576 0.513", "H 0.040 -1.644 -1.119", "H -2.111 2.705 -1.675", "H 0.304 1.225 1.215", "H 0.680 -2.459 0.590", "H -3.145 2.217 0.383", "H -2.374 -1.211 -1.716", "H -2.872 -0.994 1.561", "H -1.140 2.359 -2.826", "H -0.801 -1.534 2.057", "H -0.274 -2.656 3.222", "H 0.804 -1.451 2.721", "H 2.524 -0.262 2.205", "H 1.821 0.427 3.422", "H 0.179 2.028 -0.202", "H -0.861 0.208 -2.847", "H 0.530 0.847 -3.076"], "saddle 1": ["O 3.035 -1.190 0.713", "Ga 1.265 -0.656 0.799", "O 0.018 -1.415 1.965", "O 0.767 -2.091 -0.600", "N 0.691 0.833 -0.376", "Ga -0.803 0.616 -1.635", "O -1.558 -1.096 -1.367", "O 0.163 0.519 -3.253", "O -1.999 2.016 -1.808", "O -2.097 0.929 0.803", "N -2.416 -0.388 1.134", "O -0.605 1.978 2.640", "O 1.945 -1.445 -2.917", "O 1.737 0.858 2.277", "H 3.599 -0.616 1.251", "H 0.151 -1.087 2.866", "H 1.296 -1.939 -1.435", "H -0.177 -1.911 -0.888", "H 1.513 1.104 -0.926", "H -1.928 -1.453 -2.187", "H -0.412 0.387 -4.021", "H -2.487 2.005 -0.966", "H -1.597 -0.850 1.608", "H -1.205 1.573 1.917", "H -2.563 -0.922 0.256", "H -3.253 -0.448 1.730", "H -0.635 2.936 2.502", "H 1.314 -0.693 -3.111", "H 2.812 -1.028 -2.800", "H 0.479 1.642 0.214", "H 2.071 0.493 3.112", "H 0.878 1.339 2.501"], "intermediate 1": ["O -0.945 -3.031 -0.625", "Ga 0.177 -1.673 -1.254", "O 1.698 -1.521 -0.189", "O 0.635 -1.730 -3.050", "N -0.946 -0.083 -0.971", "Ga -0.930 0.571 0.902", "O -1.988 2.001 1.470", "O 0.375 -0.251 1.978", "O 0.426 2.064 0.223", "O -2.294 -0.795 1.486", "N -1.760 -2.041 1.822", "O 1.805 0.671 -3.557", "O 2.571 0.963 -0.890", "O -0.167 3.816 2.317", "H -0.500 -3.890 -0.580", "H 1.383 -1.228 0.694", "H 1.229 -2.467 -3.259", "H -2.458 -2.588 2.343", "H -0.648 0.664 -1.605", "H -2.722 1.689 2.019", "H 1.077 0.371 2.212", "H 1.297 1.723 -0.138", "H 0.594 2.740 0.914", "H -1.909 -0.314 -1.234", "H -1.474 -2.571 0.949", "H -0.922 -1.921 2.415", "H 1.093 1.263 -3.842", "H 1.369 -0.214 -3.434", "H 2.360 0.030 -0.620", "H 2.342 0.973 -1.850", "H -0.933 3.203 2.157", "H 0.166 3.578 3.196"], "saddle 2": ["O 1.376 -2.424 -3.055", "Ga 0.985 -1.690 -1.404", "O 0.791 -3.060 -0.174", "O -0.778 -0.855 -1.641", "N 2.021 -0.222 -0.746", "Ga 0.687 1.941 0.066", "O -0.043 1.562 -1.629", "O -0.561 3.290 0.528", "O 2.351 2.740 0.170", "O 0.216 0.853 1.576", "N 1.045 -0.195 1.960", "O -2.829 1.873 0.833", "O -2.509 -0.784 0.391", "O -0.720 -2.302 1.908", "H 1.649 -1.743 -3.688", "H 0.607 -3.910 -0.602", "H -0.580 0.158 -1.699", "H -2.633 0.192 0.557", "H 2.256 0.376 -1.543", "H -0.745 2.202 -1.824", "H -0.343 3.705 1.375", "H 3.063 2.100 0.028", "H 0.446 -1.052 2.113", "H -2.006 2.433 0.723", "H 1.713 -0.394 1.192", "H 1.564 0.046 2.816", "H -3.481 2.260 0.230", "H -1.424 -0.936 -0.881", "H -3.393 -1.134 0.205", "H 2.930 -0.550 -0.404", "H -0.216 -2.692 1.143", "H -1.438 -1.790 1.475"], "the products' complex": ["O 1.621 -2.052 -1.829", "Ga 2.518 -1.086 -0.517", "O 4.233 -1.734 -0.305", "O 2.511 0.749 -0.710", "N 1.446 -1.513 1.121", "Ga -1.078 1.413 0.593", "O -2.804 2.092 0.526", "O -0.111 1.636 -0.977", "O -0.083 1.941 2.051", "O -1.252 -0.479 0.859", "N -1.985 -1.237 -0.066", "O -4.469 0.043 0.071", "O -0.634 -0.661 -2.382", "O 2.653 1.677 1.898", "H -2.987 -0.914 -0.083", "H 4.801 -1.091 0.144", "H 1.597 1.090 -0.850", "H -1.951 -2.221 0.229", "H 1.854 -1.064 1.947", "H -2.876 2.855 -0.068", "H -0.235 2.509 -1.377", "H -0.571 1.863 2.885", "H 0.470 -1.171 1.038", "H 1.411 -2.519 1.306", "H 2.172 -2.192 -2.613", "H -1.552 -1.143 -1.031", "H -3.957 0.889 0.199", "H -4.912 0.138 -0.786", "H -0.415 0.232 -2.022", "H 0.200 -1.186 -2.255", "H 2.702 1.362 0.964", "H 1.683 1.777 2.041"]}, "run_times": ["search by a learned potential (OrbMol-v2) plus a model of solvation (32 atoms): 1,150 s on 32 vCPUs (Intel Xeon).", "convergence of saddles, with the descents to their ends, by B3LYP-D4 in C-PCM water, in PySCF, 3 runs (32 atoms): 639 to 1,180 s each on 16 vCPUs (AMD EPYC, Intel Xeon).", "relaxation of the lowest candidates by B3LYP-D4 in C-PCM water, in PySCF, 4 runs (32 atoms): 236 to 711 s each on 16 vCPUs (AMD EPYC).", "search by a learned potential (OrbMol-v2) plus a model of solvation, 14 runs (5 to 32 atoms): 11 to 1,167 s each on 16 vCPUs (AMD EPYC, Intel Xeon).", "vibrations by B3LYP-D4 in C-PCM water, in PySCF, 6 runs (32 atoms): 892 to 1,382 s each on 32 vCPUs (AMD EPYC, Intel Xeon).", "def2-TZVPD single points in PySCF, in four functionals in SMD water, and in ωB97M-V also in C-PCM and a vacuum, 7 runs (32 atoms): 896 to 1,305 s each on 8 vCPUs (AMD EPYC, Intel Xeon).", "relaxation of the lowest candidates by B3LYP-D4 in C-PCM water, in PySCF (18 atoms): 242 s on 8 vCPUs (Intel Xeon).", "vibrations by B3LYP-D4 in C-PCM water, in PySCF (18 atoms): 504 s on 16 vCPUs (AMD EPYC).", "relaxation of the lowest candidates by B3LYP-D4 in C-PCM water, in PySCF, 7 runs (5 to 14 atoms): 19 to 162 s each on 4 vCPUs (AMD EPYC, Intel Xeon).", "vibrations by B3LYP-D4 in C-PCM water, in PySCF, 7 runs (5 to 14 atoms): 11 to 257 s each on 4 vCPUs (AMD EPYC, Intel Xeon).", "def2-TZVPD single points in PySCF, in four functionals in SMD water, and in ωB97M-V also in C-PCM and a vacuum, 8 runs (5 to 18 atoms): 28 to 418 s each on 4 vCPUs (AMD EPYC, Intel Xeon).", "search by a learned potential (OrbMol-v2) plus a model of solvation (5 atoms): 72 s on 4 vCPUs (AMD EPYC)."]}